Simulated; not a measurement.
{"title": "GeH₃C₄H₉(g) → GeH₂C₄H₉* + H*, at neighbouring atoms of two dimers in one row (bare Ge and bare Ge) on Ge(001)-2×1", "sort": "dissociative adsorption", "process": "epitaxy on Ge from the vapour, or its doping, pretreatment or contamination", "equation": "GeH₃C₄H₉(g) → GeH₂C₄H₉* + H*", "surface": "Ge(001)-2×1: rows of dimers, eight to a cell. It is clean. The site is neighbouring atoms of two dimers in one row (Ge and Ge), which are bare. In the equation, * marks a group on the surface.", "molecules": ["isobutylgermane"], "series": [{"series": "dissociative adsorption, as the reaction changes (crystal: Ge; face: (001)-2×1; cover of the other sites: none; at neighbouring atoms of two dimers in one row (bare Ge and bare Ge))", "what_changes": "the reaction", "here": "GeH₃C₄H₉(g) → GeH₂C₄H₉* + H*"}, {"series": "dissociative adsorption, as the crystal changes (reaction: GeH₃C₄H₉(g) → GeH₂C₄H₉* + H*; face: (001)-2×1; cover of the other sites: none; site: neighbouring atoms of two dimers in one row)", "what_changes": "the crystal", "here": "Ge, at neighbouring atoms of two dimers in one row (bare Ge and bare Ge)"}, {"series": "dissociative adsorption, as the site changes (reaction: GeH₃C₄H₉(g) → GeH₂C₄H₉* + H*; crystal: Ge; face: (001)-2×1; cover of the other sites: none)", "what_changes": "the site", "here": "at neighbouring atoms of two dimers in one row (bare Ge and bare Ge)"}], "method": {"slab": "The slab has 7 atomic layers, and was built at the bulk's r²SCAN+rVV10 lattice constants. Its lowest two layers are held, as is the underside's ending of H. The top's reconstruction and cover were chosen, and weren't tested against others. For this record DFT relaxed all but the 64 held atoms of the slab's 144 (Ge₁₁₂H₃₂), in a periodic cell of 16.00 by 16.00 Å at 90° (2.56 nm²) that is 27.5 Å high.", "dft": "Plane-wave PAW DFT in our DFT code, with a cutoff of 510 eV (around which the plane waves fade out), the single k-point (0.25, 0.25), Gaussian smearing of 0.02 eV and a dipole correction. Each gas is one molecule in a box, at the same cutoff. Structures were converged on r²SCAN+rVV10's own forces, to 0.03 eV/Å unless a doubt says otherwise, by our optimiser, in which a learned potential only chooses the next point. Each energy is then a single point with a search for lower electronic states, magnetic ones included. The values in HSE06-D3(BJ), rev-vdW-DF2 and RPBE are such single points on r²SCAN+rVV10's structures, and not those methods' own minima or saddles. RPBE has no dispersion term, so can put a state that dispersion binds, as it does a large adsorbed molecule, far too high.", "search": "Paths were searched with the potential PET-MAD (PET-MAD-S 1.6, learned from r²SCAN without spin), with D3(BJ) added. From 2 choices of reacting atoms it relaxed 176 poses with the bonds half made, tried to climb from 23 of them to saddles, and drove the bonds from 10 other starts, and found 14 paths, repeats included. 4 of the lowest paths were then tried in DFT. The record gives one that runs downhill from the gas if there is one, and otherwise the lowest, preferring those without side reactions. Each saddle has a negative curvature in DFT, and was followed down on both sides. A lower path, or another reaction altogether, may exist. Any barrier between the gas and the path's start wasn't searched for in DFT.", "zero_point_terms": "They are harmonic, from the vibrations of 14 atoms at and around the reacting bonds, with all the others held. Each is for r²SCAN+rVV10's own states, and needn't suit a method whose value is between others. None is given for a value whose free molecule isn't wholly among those atoms.", "warnings": "The optimiser's points go through the program's interface for dynamics, which can warn of a trajectory's energy whenever the search jumps to an unrelated structure. A real change of electronic state at a given structure shows against its single point, and is then listed as a doubt."}, "known_errors": ["This sort of step missed our check against measurements. Against 3 measured activation energies of hydrides' and HCl's sticking on Si(001) and Ge(001), with zero-point terms added and the lowest of our mechanisms for each, r²SCAN+rVV10 was off by 0.33 eV on average (98% of their mean size), and too low in each. On the same structures the error was 0.26 eV (77%) in HSE06-D3(BJ), 0.21 eV (62%) in rev-vdW-DF2, 0.19 eV (57%) in RPBE. An apparent activation energy of sticking is only a rough measure of the saddle's energy from the gas.", "In 94 random steps of this kind, a second search with two to four times the tries found a path more than 0.1 eV lower, or one with no barrier, in 6, where barriers averaged 1.0 eV. Six slower ones hadn't ended, and neither search can find a mechanism that wasn't among its routes.", "On our structures, mostly of non-metals, VASP's single points repeated 133 of r²SCAN+rVV10's barriers to 0.008 eV on average (1% of their mean size), and 159 reaction energies to 0.012 eV (1%). A finer k-mesh moved such values by under 0.01 eV on average (under 1%), and by 0.17 eV at most.", "Energies are electronic ones, extrapolated to no smearing, with no zero-point, thermal or entropy terms and no spin–orbit coupling. They hold for this slab and coverage, and the slab's size wasn't varied for this case."], "doubts": ["Some of these results are doubtful; see the notes after them."], "reacting_bonds": {"site_and_mechanism": "GeH₂C₄H₉ goes to a surface Ge atom and H to the other", "bonds_to_form": ["Ge145–Ge15", "H159–Ge11"], "bonds_to_break": ["Ge145–H159"]}, "outcome": "One saddle was found on the path.", "values": [{"quantity": "barrier", "definition": "The energy of the saddle less that of the adsorbed complex. The path itself starts 0.07 eV above the latter, and no barrier between those two was calculated.", "eV": {"r²SCAN+rVV10": 0.57, "HSE06-D3(BJ)": 0.66, "rev-vdW-DF2": 0.57, "RPBE": 0.69}, "agreement": "The slab's 3 methods with dispersion span 0.09 eV, or 16% of r²SCAN+rVV10's value.", "zero_point_term_to_add_eV": {"r²SCAN+rVV10": -0.05}}, {"quantity": "saddle's energy from the gas", "definition": "The energy of the saddle less that of the reactants apart. It's negative where the saddle lies below the gas's level.", "eV": {"r²SCAN+rVV10": -0.14, "HSE06-D3(BJ)": -0.21, "rev-vdW-DF2": -0.02, "RPBE": 0.99}, "agreement": "The slab's 3 methods with dispersion agree on the sign, and span 0.19 eV, or 136% of r²SCAN+rVV10's value. RPBE, without dispersion, has the opposite sign to r²SCAN+rVV10."}, {"quantity": "reverse barrier", "definition": "The energy of the saddle less that of the path's end.", "eV": {"r²SCAN+rVV10": 1.62, "HSE06-D3(BJ)": 1.65, "rev-vdW-DF2": 1.36, "RPBE": 1.47}, "agreement": "The slab's 3 methods with dispersion span 0.29 eV, or 18% of r²SCAN+rVV10's value.", "zero_point_term_to_add_eV": {"r²SCAN+rVV10": -0.07}}, {"quantity": "largest rise", "definition": "Each method's own largest rise from one state to a later one, between the reactants and the products, among the states that it calculated. In r²SCAN+rVV10 it's from the adsorbed complex to the saddle.", "eV": {"r²SCAN+rVV10": 0.57, "HSE06-D3(BJ)": 0.66, "rev-vdW-DF2": 0.57, "RPBE": 0.99}, "agreement": "The slab's 3 methods with dispersion span 0.09 eV, or 16% of r²SCAN+rVV10's value.", "zero_point_term_to_add_eV": {"r²SCAN+rVV10": -0.05}}, {"quantity": "adsorption energy", "definition": "The energy of the adsorbed complex less that of the reactants apart. It's negative where the gas binds, before it reacts. Only places near the reacting sites were searched.", "eV": {"r²SCAN+rVV10": -0.71, "HSE06-D3(BJ)": -0.87, "rev-vdW-DF2": -0.59, "RPBE": 0.3}, "agreement": "The slab's 3 methods with dispersion agree on the sign, and span 0.28 eV, or 39% of r²SCAN+rVV10's value. RPBE, without dispersion, has the opposite sign to r²SCAN+rVV10."}, {"quantity": "reaction energy", "definition": "The energy of the path's end less that of the reactants apart. It's negative where the step releases energy. The product is the minimum in which this path ends, relaxed again from a start with unpaired spins, and may not be the lowest.", "eV": {"r²SCAN+rVV10": -1.76, "HSE06-D3(BJ)": -1.86, "rev-vdW-DF2": -1.38, "RPBE": -0.49}, "agreement": "The slab's 3 methods with dispersion agree on the sign, and span 0.48 eV, or 27% of r²SCAN+rVV10's value. RPBE, without dispersion, has the same sign as r²SCAN+rVV10."}, {"quantity": "reaction energy to the lowest product found", "definition": "The same equation's energy, to the lowest product of a separate search over sites and conformers, which a learned potential proposed and DFT relaxed. No path to that product was calculated. This case's series take this value. Its route or site, before it relaxed: GeH₂C₄H₉ goes to a surface Ge atom and H to the other. In it Ge11 is bonded to H159, Ge27, Ge23 and Ge12; Ge15 is bonded to Ge145, Ge31, Ge27 and Ge16; Ge145 is bonded to H160, H161, C146 and Ge15; H159 is bonded to Ge11.", "eV": {"r²SCAN+rVV10": -1.85, "HSE06-D3(BJ)": -1.97, "rev-vdW-DF2": -1.46, "RPBE": -0.52}, "agreement": "The slab's 3 methods with dispersion agree on the sign, and span 0.51 eV, or 28% of r²SCAN+rVV10's value. RPBE, without dispersion, has the same sign as r²SCAN+rVV10."}], "rate_constants": {"about": "log₁₀ of rates in s⁻¹ over one saddle at one site, by harmonic transition-state theory. Each takes its method's energies, and r²SCAN+rVV10's quantum vibrations of the atoms that the zero-point terms cover, with those under 50 cm⁻¹ raised to that. The spread is that of the methods with dispersion. It isn't the whole error, since tunnelling, other paths, anharmonic motion and the other atoms' entropy are left out. None is given where a barrier is too low for the theory, or from a molecule that the method binds by under 3kT. They haven't been checked against measurements, and aren't rates of growth or etching.", "tables": [{"of": "From the adsorbed complex over the saddle. The molecule can desorb instead, so this doesn't rank gases by how readily they react.", "rates": [{"celsius": 300, "log10_per_second": {"r²SCAN+rVV10": 7.5, "HSE06-D3(BJ)": 6.7, "rev-vdW-DF2": 7.5, "RPBE": null}, "spread_in_decades": 0.8}, {"celsius": 400, "log10_per_second": {"r²SCAN+rVV10": 8.2, "HSE06-D3(BJ)": 7.5, "rev-vdW-DF2": 8.2, "RPBE": null}, "spread_in_decades": 0.7}, {"celsius": 500, "log10_per_second": {"r²SCAN+rVV10": 8.7, "HSE06-D3(BJ)": 8.1, "rev-vdW-DF2": 8.7, "RPBE": null}, "spread_in_decades": 0.6}]}, {"of": "Backwards from the path's end over the saddle.", "rates": [{"celsius": 300, "log10_per_second": {"r²SCAN+rVV10": -0.9, "HSE06-D3(BJ)": -1.2, "rev-vdW-DF2": 1.3, "RPBE": 0.4}, "spread_in_decades": 2.5}, {"celsius": 400, "log10_per_second": {"r²SCAN+rVV10": 1.1, "HSE06-D3(BJ)": 0.9, "rev-vdW-DF2": 3.1, "RPBE": 2.2}, "spread_in_decades": 2.2}, {"celsius": 500, "log10_per_second": {"r²SCAN+rVV10": 2.7, "HSE06-D3(BJ)": 2.5, "rev-vdW-DF2": 4.3, "RPBE": 3.6}, "spread_in_decades": 1.8}]}]}, "states": {"about": "All of these are r²SCAN+rVV10's, unless a key names another method. An atom's number is its place in the cell, and a bonded neighbour is any atom within about 1.3 times the sum of the covalent radii, which at a saddle can be a mere contact. Energies count from the surface before the step, with any arriving gas far away. An imaginary wavenumber is from DFT's curvature along a direction that the optimiser's model gave, so its size is a lower limit. Stiff vibrations are the harmonic ones above 1300 cm⁻¹, of the atoms around the reacting bonds alone. Bader's charges are left out where their basins were doubtful, and on a slab with covalent bonds between like atoms, where their signs can mislead. Löwdin's are on another scale, and are too positive by the electrons that their orbitals miss, as their mean shows. A slab's gap and edges are those of the whole thin slab at its k-points, surface states and underside included, so they aren't the material's own. Those points omit Γ, so they can overstate even the slab's gap, and serve only to compare states. Where a molecule has no bound empty level, its LUMO is a state of its box. The dipole is the whole cell's, and is positive where its positive end is on top.", "in_order": [{"state": "the surface before the step", "is": "a minimum", "bonded_neighbours_Å": {"Ge11": "Ge27 2.44, Ge23 2.44, Ge12 2.53", "Ge15": "Ge27 2.53, Ge16 2.53, Ge31 2.53"}, "loewdin_charges_e": {"Ge11": 0.2, "Ge15": -0.09, "mean of all atoms": 0.03}, "gap_eV": {"r²SCAN+rVV10": 0.72, "HSE06-D3(BJ)": 1.07}, "band_edges_from_the_vacuum_eV": {"r²SCAN+rVV10": {"highest_filled": -5.14, "lowest_empty": -4.41}, "HSE06-D3(BJ)": {"highest_filled": -5.23, "lowest_empty": -4.15}}, "dipole_e_Å": -0.1}, {"state": "the arriving gas", "is": "a molecule of GeC₄H₁₂", "lengths_Å": {"Ge145–H159": 1.53}, "stiff_vibrations_per_cm": [1446, 2127, 2136, 2138, 3015, 3064], "bonded_neighbours_Å": {"Ge145": "H161 1.53, H159 1.53, H160 1.53, C146 1.96", "H159": "Ge145 1.53"}, "loewdin_charges_e": {"Ge145": 0.52, "H159": -0.05, "mean of all atoms": 0.03}, "homo_lumo_gap_eV": {"r²SCAN+rVV10": 7.05, "HSE06-D3(BJ)": 7.29}}, {"state": "the adsorbed complex", "is": "a minimum off the path, the lowest that was found with the gas whole, which may lie at another site", "energy_eV": -0.71, "lengths_Å": {"Ge145–H159": 1.52, "H161–Ge11": 1.88, "Ge145–Ge11": 3.3}, "stiff_vibrations_per_cm": [1441, 1748, 2126, 2150, 3016, 3066], "bonded_neighbours_Å": {"Ge11": "H161 1.88, Ge23 2.47, Ge27 2.47, Ge12 2.57", "Ge145": "H160 1.52, H159 1.52, H161 1.60, C146 1.95", "H159": "Ge145 1.52", "H161": "Ge145 1.60, Ge11 1.88"}, "loewdin_charges_e": {"Ge11": 0.18, "Ge145": 0.62, "H159": -0.03, "H161": -0.07, "mean of all atoms": 0.03}, "gap_eV": {"r²SCAN+rVV10": 0.74, "HSE06-D3(BJ)": 1.09}, "dipole_e_Å": 0.34, "other_bonds_since_the_reactants": "Ge11–H161 formed"}, {"state": "the path's start", "is": "a minimum", "energy_eV": -0.64, "lengths_Å": {"Ge145–Ge15": 4.04, "H159–Ge11": 1.88, "Ge145–H159": 1.6}}, {"state": "the saddle", "is": "a saddle", "energy_eV": -0.14, "lengths_Å": {"Ge145–Ge15": 2.97, "H159–Ge11": 1.76, "Ge145–H159": 1.82}, "angles_deg": {"H159–Ge145–Ge15": 73, "Ge145–H159–Ge11": 168}, "imaginary_wavenumber_per_cm": 292, "stiff_vibrations_per_cm": [1435, 2054, 2080, 3010, 3059], "bonded_neighbours_Å": {"Ge11": "H159 1.76, Ge27 2.43, Ge23 2.51, Ge12 2.59", "Ge15": "Ge27 2.45, Ge16 2.50, Ge31 2.53, Ge145 2.97", "Ge145": "H160 1.53, H161 1.54, H159 1.82, C146 1.96, Ge15 2.97", "H159": "Ge11 1.76, Ge145 1.82"}, "loewdin_charges_e": {"Ge11": 0.12, "Ge15": -0.08, "Ge145": 0.51, "H159": -0.07, "mean of all atoms": 0.03}, "gap_eV": {"r²SCAN+rVV10": 0.75, "HSE06-D3(BJ)": 1.1}, "dipole_e_Å": 0.12}, {"state": "the path's end", "is": "a minimum", "energy_eV": -1.76, "lengths_Å": {"Ge145–Ge15": 2.42, "H159–Ge11": 1.55, "Ge145–H159": 3.96}, "stiff_vibrations_per_cm": [1430, 2009, 2109, 2125, 2983, 3035], "bonded_neighbours_Å": {"Ge11": "H159 1.55, Ge27 2.46, Ge23 2.46, Ge12 2.58", "Ge15": "Ge145 2.42, Ge31 2.46, Ge27 2.46, Ge16 2.49", "Ge145": "H161 1.53, H160 1.53, C146 1.97, Ge15 2.42", "H159": "Ge11 1.55"}, "loewdin_charges_e": {"Ge11": 0.06, "Ge15": 0.0, "Ge145": 0.43, "H159": -0.04, "mean of all atoms": 0.03}, "gap_eV": {"r²SCAN+rVV10": 0.73, "HSE06-D3(BJ)": 1.07}, "dipole_e_Å": 0.07}]}, "structures": {"about": "Positions in Å of the reacting groups and the atoms that hold them, with the vacuum along +z. The slab is periodic in its plane, so two bonded atoms may be printed a cell apart. The minima and saddles are r²SCAN+rVV10's.", "the path's start": "Ge11 8.96 8.00 15.06; Ge12 11.42 8.01 15.77; Ge15 8.66 12.01 15.70; Ge16 11.03 12.00 14.88; Ge23 8.10 5.88 14.13; Ge27 8.12 10.13 14.11; Ge31 8.10 13.88 14.12; Ge145 7.75 8.83 18.02; C146 6.00 9.37 17.36; C147 5.15 10.33 18.20; C148 5.03 9.86 19.64; H149 4.33 10.49 20.20; H150 4.68 8.83 19.70; H151 5.99 9.92 20.16; C152 5.67 11.77 18.12; H153 5.02 12.44 18.69; H154 6.68 11.85 18.53; H155 5.70 12.12 17.09; H156 4.15 10.31 17.75; H157 6.16 9.78 16.36; H158 5.47 8.42 17.23; H159 8.30 7.92 16.82; H160 8.81 9.90 18.22; H161 7.72 7.84 19.17", "the saddle": "Ge11 8.89 8.14 15.20; Ge12 11.41 8.04 15.78; Ge15 8.70 11.81 15.49; Ge16 11.11 11.96 14.86; Ge23 8.09 5.96 14.24; Ge27 8.13 10.04 13.89; Ge31 8.06 13.88 14.19; Ge145 7.77 10.24 17.84; C146 5.91 10.35 17.21; C147 5.05 11.49 17.77; C148 4.80 11.33 19.26; H149 4.12 12.10 19.63; H150 4.36 10.36 19.49; H151 5.73 11.42 19.82; C152 5.62 12.87 17.44; H153 4.94 13.66 17.75; H154 6.57 13.03 17.96; H155 5.80 12.98 16.37; H156 4.07 11.40 17.26; H157 5.96 10.42 16.12; H158 5.46 9.38 17.45; H159 8.40 9.05 16.62; H160 8.32 11.45 18.62; H161 7.96 9.08 18.83", "the path's end": "Ge11 8.80 7.99 15.36; Ge12 11.35 8.00 15.80; Ge15 8.74 11.99 15.30; Ge16 11.20 11.99 14.90; Ge23 8.12 5.96 14.15; Ge27 8.10 9.95 14.07; Ge31 8.06 13.99 14.06; Ge145 7.73 11.90 17.50; C146 5.93 11.28 17.00; C147 4.80 11.34 18.03; C148 5.13 10.53 19.27; H149 4.27 10.49 19.95; H150 5.39 9.50 19.01; H151 5.97 10.97 19.81; C152 4.43 12.78 18.38; H153 3.55 12.81 19.03; H154 5.25 13.28 18.91; H155 4.20 13.37 17.49; H156 3.92 10.88 17.55; H157 5.66 11.87 16.11; H158 6.08 10.25 16.65; H159 8.08 8.04 16.73; H160 7.74 13.29 18.15; H161 8.46 10.92 18.41"}, "notes_on_the_results": {"doubts": ["A further relaxation, which began with an unpaired electron on each lone dangling bond, lowered the path's end by 0.06 eV in r²SCAN+rVV10, and the values use that form. The way to it wasn't calculated, and any other state with two such bonds may be too high by about as much."]}, "run_times": ["relaxations with the learned potential PET-MAD and D3(BJ) (144 atoms): 27 s on 8 vCPUs (AMD EPYC).", "r²SCAN+rVV10 relaxation in our DFT code, with the learned potential PET-MAD choosing the steps, 14 runs (144 to 163 atoms): 70 to 1,742 s each on 16 vCPUs (AMD EPYC, Intel Xeon).", "r²SCAN+rVV10 single point in our DFT code, with a search for lower electronic states, 13 runs (144 to 161 atoms): 153 to 1,388 s each on 16 vCPUs (AMD EPYC, AMD EPYC 9755, Intel Xeon).", "search for the step's paths with the learned potential PET-MAD and D3(BJ) (161 atoms): 4,487 s on 16 vCPUs (AMD EPYC).", "r²SCAN+rVV10 relaxation of a molecule in our DFT code, with the learned potential PET-MAD choosing the steps (17 atoms): 28 s on 8 vCPUs (AMD EPYC).", "r²SCAN+rVV10 single point of a molecule in our DFT code, with a search for lower electronic states (17 atoms): 31 s on 8 vCPUs (AMD EPYC).", "r²SCAN+rVV10 search for saddles and their ends in our DFT code, with the learned potential PET-MAD choosing the steps (161 atoms): 3,319 s on 16 vCPUs (AMD EPYC).", "search for the lowest product with the learned potential PET-MAD and D3(BJ) (161 atoms): 625 s on 16 vCPUs (Intel Xeon).", "rev-vdW-DF2 single point in our DFT code, with a search for lower electronic states, 2 runs (144 to 161 atoms): 159 to 420 s each on 16 vCPUs (AMD EPYC, AMD EPYC 9755).", "RPBE single point in our DFT code, with a search for lower electronic states, 2 runs (144 to 161 atoms): 130 to 392 s each on 16 vCPUs (AMD EPYC, Intel Xeon).", "HSE06-D3(BJ) single point in our DFT code, with a search for lower electronic states (161 atoms): 53 s on one H100.", "rev-vdW-DF2 single point of a molecule in our DFT code, with a search for lower electronic states (17 atoms): 20 s on 8 vCPUs (AMD EPYC).", "RPBE single point of a molecule in our DFT code, with a search for lower electronic states (17 atoms): 12 s on 8 vCPUs (AMD EPYC).", "HSE06-D3(BJ) single point of a molecule in our DFT code, with a search for lower electronic states (17 atoms): 27 s on 8 vCPUs (AMD EPYC).", "HSE06-D3(BJ) single point in our DFT code, with a search for lower electronic states (144 atoms): 44 s on one H200.", "rev-vdW-DF2 single points on 3 structures in our DFT code, with a search for lower electronic states (161 atoms): 690 s on 16 vCPUs (AMD EPYC).", "RPBE single points on 3 structures in our DFT code, with a search for lower electronic states (161 atoms): 1,544 s on 16 vCPUs (Intel Xeon).", "HSE06-D3(BJ) single points on 3 structures in our DFT code, with a search for lower electronic states (161 atoms): 136 s on one H100.", "r²SCAN+rVV10 force constants by finite differences in our DFT code, 4 runs (144 to 161 atoms): 954 to 4,691 s each on 16 vCPUs (AMD EPYC, AMD EPYC 9755, Intel Xeon).", "r²SCAN+rVV10 force constants by finite differences in our DFT code (17 atoms): 189 s on 8 vCPUs (AMD EPYC)."]}